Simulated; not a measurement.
{"series": "Ions by the loss of X from Zn(acac)X, in the gas", "what_changes": "the ligand X", "about": "These values are gathered from the members' own records, and the series may have further members that aren't given here. A pair of members is compared in the methods that have both. The methods disagree on it if two put it in opposite orders, each by more than any stated margin, and it's otherwise too close to tell if one is within that margin. Signs are counted likewise. A percentage is null where the mean size is within the margin. Agreement between methods doesn't show that they're right.", "quantities": [{"quantity": "the threshold at 0 K of dissociative attachment, with the electron on what is lost, in eV", "methods_and_checks": ["A threshold is the least energy that an electron has to bring for the parts at rest, with no barrier or resonance calculated, and a negative one means that the step gives out energy. Single points in PySCF, in a triple-zeta basis with diffuse functions (quadruple zeta for CCSD(T)), on ωB97X-D3(BJ) structures, with a shared spin–orbit shift and, unless the value is vertical, zero-point energy. A member may never have been made. Each ion has the lowest form that any start reached. Other isomers weren't searched for, and may lie lower. Thresholds of attachment aren't checked against measurements."], "members": [{"member": "e⁻ + ZnF(acac) → Zn(acac) + F⁻ (X = F)", "ωB97M-V": 1.99, "PBE0-D3(BJ)": 1.95, "r²SCAN-D4": 1.97, "B2GP-PLYP-D3(BJ)": 1.94}, {"member": "e⁻ + ZnCl(acac) → Zn(acac) + Cl⁻ (X = Cl)", "ωB97M-V": 1.04, "PBE0-D3(BJ)": 1.02, "r²SCAN-D4": 0.99, "B2GP-PLYP-D3(BJ)": 1.03}, {"member": "e⁻ + Zn(OH)(acac) → Zn(acac) + OH⁻ (X = OH, hydroxo)", "ωB97M-V": 2.5, "PBE0-D3(BJ)": 2.48, "r²SCAN-D4": 2.46, "B2GP-PLYP-D3(BJ)": 2.45}, {"member": "e⁻ + Zn(acac)2 → Zn(acac) + acac⁻ (X = acac, acetylacetonato)", "ωB97M-V": 1.57, "PBE0-D3(BJ)": 1.5, "r²SCAN-D4": 1.49, "B2GP-PLYP-D3(BJ)": 1.59}], "agreement": {"margin": 0.05, "all methods": {"on_each_member's_sign": {"agree": 4, "disagree": 0}, "on_each_pair's_order": {"agree": 6, "disagree": 0}}, "PBE0-D3(BJ) against ωB97M-V": {"on_each_member's_sign": {"agree": 4, "disagree": 0}, "on_each_pair's_order": {"agree": 6, "disagree": 0}, "mean_difference": -0.0375, "mean_absolute_difference_as_percent_of_the_mean_size": 2.1, "mean_absolute_difference_in_changes_between_members_as_percent_of_their_mean_size": 3.5}, "r²SCAN-D4 against ωB97M-V": {"on_each_member's_sign": {"agree": 4, "disagree": 0}, "on_each_pair's_order": {"agree": 6, "disagree": 0}, "mean_difference": -0.0475, "mean_absolute_difference_as_percent_of_the_mean_size": 2.7, "mean_absolute_difference_in_changes_between_members_as_percent_of_their_mean_size": 4.0}, "B2GP-PLYP-D3(BJ) against ωB97M-V": {"on_each_member's_sign": {"agree": 4, "disagree": 0}, "on_each_pair's_order": {"agree": 6, "disagree": 0}, "mean_difference": -0.0225, "mean_absolute_difference_as_percent_of_the_mean_size": 1.8, "mean_absolute_difference_in_changes_between_members_as_percent_of_their_mean_size": 5.2}}}, {"quantity": "the threshold at 0 K of dissociative ionisation, in eV", "methods_and_checks": ["A threshold is the least energy that an electron has to bring for the parts at rest, with no barrier or resonance calculated, and a negative one means that the step gives out energy. Single points in PySCF, in a triple-zeta basis with diffuse functions (quadruple zeta for CCSD(T)), on ωB97X-D3(BJ) structures, with a shared spin–orbit shift and, unless the value is vertical, zero-point energy. A member may never have been made. Each ion has the lowest form that any start reached. Other isomers weren't searched for, and may lie lower. The check that follows covers only the members that are marked as within it. On 16 measured thresholds of dissociative ionisation (of halomethanes, three hydrides and three carbonyls), ωB97M-V is off by a mean of 0.25 eV (2.1%), which passes the limit of 3% that was set beforehand, as do its trends."], "members": [{"member": "e⁻ + ZnF(acac) → Zn(acac)⁺ + F + 2 e⁻ (X = F)", "ωB97M-V": 12.1, "PBE0-D3(BJ)": 11.99, "r²SCAN-D4": 12.17, "B2GP-PLYP-D3(BJ)": 12.09}, {"member": "e⁻ + ZnCl(acac) → Zn(acac)⁺ + Cl + 2 e⁻ (X = Cl)", "ωB97M-V": 11.4, "PBE0-D3(BJ)": 11.36, "r²SCAN-D4": 11.48, "B2GP-PLYP-D3(BJ)": 11.34}, {"member": "e⁻ + Zn(OH)(acac) → Zn(acac)⁺ + OH + 2 e⁻ (X = OH, hydroxo)", "ωB97M-V": 10.98, "PBE0-D3(BJ)": 10.88, "r²SCAN-D4": 10.99, "B2GP-PLYP-D3(BJ)": 10.98}, {"member": "e⁻ + Zn(acac)2 → Zn(acac)⁺ + acac + 2 e⁻ (X = acac, acetylacetonato)", "ωB97M-V": 11.05, "PBE0-D3(BJ)": 11.01, "r²SCAN-D4": 11.12, "B2GP-PLYP-D3(BJ)": 11.19}], "agreement": {"margin": 0.05, "all methods": {"on_each_member's_sign": {"agree": 4, "disagree": 0}, "on_each_pair's_order": {"agree": 6, "disagree": 0}}, "PBE0-D3(BJ) against ωB97M-V": {"on_each_member's_sign": {"agree": 4, "disagree": 0}, "on_each_pair's_order": {"agree": 6, "disagree": 0}, "mean_difference": -0.0725, "mean_absolute_difference_as_percent_of_the_mean_size": 0.6, "mean_absolute_difference_in_changes_between_members_as_percent_of_their_mean_size": 7.3}, "r²SCAN-D4 against ωB97M-V": {"on_each_member's_sign": {"agree": 4, "disagree": 0}, "on_each_pair's_order": {"agree": 6, "disagree": 0}, "mean_difference": 0.0575, "mean_absolute_difference_as_percent_of_the_mean_size": 0.5, "mean_absolute_difference_in_changes_between_members_as_percent_of_their_mean_size": 5.7}, "B2GP-PLYP-D3(BJ) against ωB97M-V": {"on_each_member's_sign": {"agree": 4, "disagree": 0}, "on_each_pair's_order": {"agree": 6, "disagree": 0}, "mean_difference": 0.0175, "mean_absolute_difference_as_percent_of_the_mean_size": 0.5, "mean_absolute_difference_in_changes_between_members_as_percent_of_their_mean_size": 16.4}}}, {"quantity": "the threshold at 0 K of dissociative attachment, with the electron on what remains, in eV", "methods_and_checks": ["A threshold is the least energy that an electron has to bring for the parts at rest, with no barrier or resonance calculated, and a negative one means that the step gives out energy. Single points in PySCF, in a triple-zeta basis with diffuse functions (quadruple zeta for CCSD(T)), on ωB97X-D3(BJ) structures, with a shared spin–orbit shift and, unless the value is vertical, zero-point energy. A member may never have been made. Each ion has the lowest form that any start reached. Other isomers weren't searched for, and may lie lower. Thresholds of attachment aren't checked against measurements."], "members": [{"member": "e⁻ + ZnF(acac) → Zn(acac)⁻ + F (X = F)", "ωB97M-V": 3.94, "PBE0-D3(BJ)": 3.86, "r²SCAN-D4": 4.0, "B2GP-PLYP-D3(BJ)": 3.97}, {"member": "e⁻ + ZnCl(acac) → Zn(acac)⁻ + Cl (X = Cl)", "ωB97M-V": 3.24, "PBE0-D3(BJ)": 3.24, "r²SCAN-D4": 3.31, "B2GP-PLYP-D3(BJ)": 3.22}, {"member": "e⁻ + Zn(OH)(acac) → Zn(acac)⁻ + OH (X = OH, hydroxo)", "ωB97M-V": 2.82, "PBE0-D3(BJ)": 2.75, "r²SCAN-D4": 2.82, "B2GP-PLYP-D3(BJ)": 2.87}, {"member": "e⁻ + Zn(acac)2 → Zn(acac)⁻ + acac (X = acac, acetylacetonato)", "ωB97M-V": 2.9, "PBE0-D3(BJ)": 2.88, "r²SCAN-D4": 2.95, "B2GP-PLYP-D3(BJ)": 3.08}], "agreement": {"margin": 0.05, "all methods": {"on_each_member's_sign": {"agree": 4, "disagree": 0}, "on_each_pair's_order": {"agree": 6, "disagree": 0}}, "PBE0-D3(BJ) against ωB97M-V": {"on_each_member's_sign": {"agree": 4, "disagree": 0}, "on_each_pair's_order": {"agree": 6, "disagree": 0}, "mean_difference": -0.0425, "mean_absolute_difference_as_percent_of_the_mean_size": 1.3, "mean_absolute_difference_in_changes_between_members_as_percent_of_their_mean_size": 7.8}, "r²SCAN-D4 against ωB97M-V": {"on_each_member's_sign": {"agree": 4, "disagree": 0}, "on_each_pair's_order": {"agree": 6, "disagree": 0}, "mean_difference": 0.045, "mean_absolute_difference_as_percent_of_the_mean_size": 1.4, "mean_absolute_difference_in_changes_between_members_as_percent_of_their_mean_size": 5.9}, "B2GP-PLYP-D3(BJ) against ωB97M-V": {"on_each_member's_sign": {"agree": 4, "disagree": 0}, "on_each_pair's_order": {"agree": 6, "disagree": 0}, "mean_difference": 0.06, "mean_absolute_difference_as_percent_of_the_mean_size": 2.2, "mean_absolute_difference_in_changes_between_members_as_percent_of_their_mean_size": 16.8}}}]}